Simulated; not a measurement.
{"formula": "Mg3Ni2Al", "space_group": "Fd-3m", "property": "optical response and colour of a metal", "method": {"name": "r²SCAN", "program": "dft", "known_error": "In our tests on 21 metals, its reflectance near 633 nm missed the measured one by 4 percentage points in the median, but by 19 to 28 in copper, TiN and AuAl₂, and in an earlier test by 38 in VN."}, "notes": ["The spectrum is that of independent particles, without local fields or spin–orbit coupling. The free electrons' damping isn't calculated, but taken as 0.1 eV. The transitions between bands are smeared by 0.1 eV, and their lifetimes, which would smooth peaks and dips, are left out.", "A reflectance is a flat surface's at normal incidence, and the colour is that of its mirror reflection in daylight. They and ε are means over polarisations. The film is free-standing and has that mean ε, and the sunlight is AM1.5G. The sphere is far smaller than the wavelength, and a value for a range is a mean over photon energy. The dip is the lowest clear local minimum from 390 to 750 nm, and its place is only rough.", "The lowest plasmon is taken as the first energy at which ε₁ rises through zero with an ε₂ under 2, or under 5 if that zero is sharp. The strongest peak of energy loss can lie far higher. Over 8 eV ε₁ often grazes zero, so the plasmon can be many eV wide, and another zero could have counted. Its energy hasn't been tested against measurement."], "values": {"unscreened_plasma_energy_of_free_electrons_eV": 4.43, "lowest_plasmon_eV": 13.78, "interband_onset_eV": null, "reflectance_percent": {"450 nm": 58, "550 nm": 70, "633 nm": 67, "650 nm": 67}, "permittivity_at_633_nm": {"ε1": -11, "ε2": 30}, "dip_in_reflectance": {"wavelength_nm": 430, "reflectance_percent": 56}, "interband_ε2": {"0.5 eV": 58, "0.75 eV": 26, "1 eV": 23, "1.25 eV": 26, "1.5 eV": 28, "2 eV": 28, "3 eV": 14, "5 eV": 3.9}, "plasmonic_quality_−ε1/ε2_at_633_nm": 0.37, "colour_CIELAB": {"L*": 86, "a*": -4, "b*": 9, "C*": 9}, "sunlight_absorbed_by_an_opaque_piece_percent": 35, "daylight_through_a_10_nm_film_percent": 19, "absorption_of_a_small_sphere_in_water_um2_per_um3": {"400 to 700 nm": 15, "700 to 1350 nm": 4.8}, "mean_interband_ε2_from_800_to_2500_nm": 29}, "structure": {"origin_choice": 2, "cell": {"a": 11.43}, "sites": [["Mg", "48f", 0.43, 0.125, 0.125], ["Ni", "32e", 0.2051, 0.2051, 0.2051], ["Al", "16c", 0, 0, 0]], "relaxed_in": "r²SCAN", "starting_structure": "a guess, made by putting other elements into another crystal's structure, and relaxing or resizing it with learned potentials"}, "ground_state": {"method": "r²SCAN", "program": "dft", "energy_above_hull_meV_per_atom": 0, "magnetic_order": "none"}, "notes_on_the_results": {"notes": ["The mean ε₁ first rises through zero at 1.27 eV, but with an ε₂ of 28 that is too damped to count as a plasmon. The lowest zero that is sharp, or has little loss, is the plasmon at 13.78 eV.", "Up to 8 eV, the mean ε₂ of the transitions between bands has a local peak of 35 at 1.7 eV. It is already over 1 at 0.3 eV, the lowest energy that is looked at, so no onset is given. A clear window, in which it stays under 1 just above the plasmon, is looked for only where the plasmon lies under 5 eV.", "The absorption of a small sphere of it in water has no strong, clear peak between 0.5 and 5 eV, but rises to 136 μm² per μm³ by 5 eV. The sphere's plasmon needs ε₁ near −3.5 and a small ε₂."]}, "run_times": {"this_property": ["r²SCAN single point with independent-particle optics (24 atoms, 6×6×6 k-mesh, 295 bands, k·p interpolation between the k-points): 3.5 min on 4 vCPUs (Intel Xeon)."]}}